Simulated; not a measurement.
{"property": "formation energy and charge levels of a defect in a 2D semiconductor or insulator", "host": "monolayer ZrS₂ (1T)", "formula": "ZrS2", "defect": "Nb on a site of Zr beside a vacancy on a site of S", "symbol": "Nb_Zr–v_S", "series": ["Atoms on a site of Zr, beside a vacancy on a site of S, in monolayer ZrS₂, with what is put in changing", "Monolayers with Nb on the site of a cation beside a vacancy on the site of an anion, with the host changing"], "method": "Plane-wave PAW DFT in our DFT code, on a free-standing monolayer that repeats only in its plane, with no symmetry and no vibrations. r²SCAN+rVV10 made 61 rough relaxations in a cell of 36 sites at one k-point, from different sites, remade bonds, random moves and net spins, and from the lowest neutral shapes among 120 relaxations in a learned potential. The search had no starts from the learned potential PET-MAD. In 3,051 other cases its starts gave a neutral form over 0.1 eV (4% of a typical gap) below the other first starts' in 1.0%, and such a form of another defect in 2.4%. That test covered only neutral states. r²SCAN+rVV10 relaxed the lowest few at each charge in the main cell of 108 sites at Γ, and HSE06, which has no dispersion here, relaxed the lowest few of those, and each charge's shape at the next. r²SCAN+rVV10 also tried HSE06's lowest. rev-vdW-DF2 relaxed only r²SCAN+rVV10's lowest, or failing that HSE06's. Each of these three functionals has its own lattice, which is held. Forces were brought under 0.025 eV/Å. The charges from −2 to +2 were tried. The screened hybrid is a single point on HSE06's structure. It is r²SCAN with a share of exact exchange that follows the sheet's calculated screening, from 9% at short range to 100% at long range. Spin–orbit coupling is only in the values that name it, which are single points with any moment along the normal. Each listed charge's lowest state in the main cell was tested by our DFT code's search for lower electronic states. A charged cell is corrected to a lone defect by our own form of the dielectric-slab correction (after Komsa and others, Phys. Rev. X 4, 031044), with r²SCAN+rVV10's static polarisabilities and the far atoms' potentials.", "lab_check_and_known_error": "This kind missed its lab check for levels, sites and ionisation energies, and passed it for the type of doping. The levels were measured by tunnelling in Mo and W dichalcogenides on substrates, while these sheets are free, and are themselves uncertain by 0.1 to 0.35 eV. With spin–orbit shifts added, HSE06's one-electron levels missed 21 measured depths by 0.30 eV on average (14% of the gap, against a mark of 10%), mostly by being shallower, and ordered 87% of clearly different pairs rightly. Its charge transition levels missed 12 by 0.29 eV (15%), the screened hybrid's by 0.27 (14%), and both ordered only 55% rightly. HSE06 had the measured type of doping in 24 of 26 cases, and the site, shape or spin in 10 of 14, some of them measured on thicker crystals, and two hosts' ionisation energies missed by 3% on average. Before doubtful measurements were set aside those were 25 of 29, 10 of 15 and, for three hosts, 6%. No formation energy was checked against a measurement. In r²SCAN+rVV10, and mostly in Mo and W dichalcogenides, a cell about twice as large moved formation energies and levels by 0.02 eV on average (under 1% of the mean energy or gap), though a shallow carrier's can move by 0.2. In that functional VASP repeated 49 formation energies to 0.02 eV on average (0.7% of their mean size), and 99 levels to under 0.01 eV (0.3% of the gap). In 59 cases from across this kind, a search with three times the starts found an HSE06 state that was over 0.1 eV lower (4% of a typical gap) at 10 of 195 charges, by up to 0.85 eV, though at none in a Mo or W dichalcogenide.", "definitions": "A defect counts as named while its guests stay near their sites and no other atom leaves its own by most of a bond. Other defects of the same atoms, such as swaps, weren't searched in full. Charge transition levels are thermodynamic, between the lowest shapes and spins found at each charge, and include the weakly screened energy of charging a sheet in vacuum. Of the band gaps, only the screened hybrid's and G₀W₀'s have that energy too, so a level just beyond another method's edge (a negative depth) can be inside a free sheet's gap. The screened hybrid's depths can be a few tenths of an eV too large, as its gap is mostly wider than G₀W₀'s and lacks spin–orbit coupling. A substrate or a dielectric would narrow the gap, and make donors and acceptors shallower. A carrier spreads over the cell if its mean weight on the outer half of the atoms is over 60% of that on all. A charge that is only such a carrier isn't counted, and a method that doesn't hold a charge has no value for its levels. A defect that is positive at mid-gap acts as a donor, and one that is negative as an acceptor, while a neutral one may still be a deep trap. There two charges are given where a level lies within 0.1 eV, and a neutral defect's spread carrier counts as given up. The screening length is 2π times the in-plane polarisability. One-electron levels are Kohn–Sham eigenvalues above that method's valence band, aligned by the far atoms with no charge correction. They're among the ten bands on either side of the last filled one, less those that spread over the cell. Without spin or spin–orbit coupling each holds two electrons. HSE06's solid reservoirs have r²SCAN+rVV10's cells, which are scaled to its own minimum unless they hold layers, chains or molecules. In a limit that is rich in one of the host's elements, the monolayer sets the other's, and no further compound is considered. A method in which the monolayer is unstable against its elements has no such limits. Heights count from the bent sheet, and nearest atoms are in Å from the defect's middle, with z along the normal. Moments are Hirshfeld's. A small v is a vacancy.", "notes": ["At the charge -1, HSE06 didn't hold a further electron at the defect.", "At the charge -2, r²SCAN+rVV10 didn't hold a further electron at the defect.", "The charge +3 wasn't tried, and may be stable too."], "host_values": {"lattice_constants_Å": {"HSE06": [3.678], "r²SCAN+rVV10": [3.678], "rev-vdW-DF2": [3.664]}, "bonds_in_HSE06_Å": {"Zr–S": [2.56]}, "band_gap_eV": {"HSE06": 2.05, "screened hybrid": 2.86, "r²SCAN+rVV10": 1.54, "rev-vdW-DF2": 1.14, "r²SCAN+rVV10 with spin–orbit coupling": 1.49, "G₀W₀ from r²SCAN, on HSE06's structure": 2.77}, "valence_band_from_the_vacuum_eV": {"HSE06": -7.11, "screened hybrid": -7.51, "r²SCAN+rVV10": -6.8, "rev-vdW-DF2": -6.59, "r²SCAN+rVV10 with spin–orbit coupling": -6.76}, "static_screening_length_in_r²SCAN+rVV10_Å": 122.3, "carriers_trapped_by_the_perfect_sheet": {"about": "In the same cells and methods, the sheet with no defect was searched for a pair of holes or of electrons that traps itself, from joined atoms and broken bonds, and in HSE06 for a single carrier, from a few distortions. A positive depth means that they are lower trapped than in the band, and a negative one that the state is metastable. No barrier to trapping was calculated, and none of this was checked against a measurement.", "states": [{"carriers": "two holes", "structure_in_HSE06": "Of the host's atoms, these have drawn together: S–S from 3.68 to 2.08 Å. Of the host's atoms, these have drawn apart: S–Zr from 2.56 to 3.67 Å (×2). The sheet bends by 0.3 Å across the cell.", "transition": "(+2/0)", "above_the_valence_band_eV": {"HSE06": -0.04, "screened hybrid": 0.24, "r²SCAN+rVV10": -0.44}}]}, "formation_energy_eV_per_formula_unit": {"HSE06": -5.29, "r²SCAN+rVV10": -5.19, "rev-vdW-DF2": -4.7}}, "formation_energy_when_neutral_eV": {"caution": "Some of these results are doubtful; see the notes after them.", "from bcc Nb, hcp Zr and α-S": {"HSE06": 5.0, "r²SCAN+rVV10": 5.22, "rev-vdW-DF2": 4.74}, "on the two limits": "They are lower bounds, since a guest's own compounds with the host's elements may form first, which can raise them by several eV.", "Zr-rich, with Nb from bcc Nb": {"HSE06": 2.35, "r²SCAN+rVV10": 2.62, "rev-vdW-DF2": 2.39}, "S-rich, with Nb from bcc Nb": {"HSE06": -0.3, "r²SCAN+rVV10": 0.03, "rev-vdW-DF2": 0.04}, "notes_on_the_results": {"caution": ["The defect overlaps its images, so this value depends on the cell's size. In r²SCAN+rVV10 it moves by +0.12 eV from Γ to the zone's boundary."]}}, "energy_to_part_it_into_its_two_neutral_defects_eV": {"HSE06": 0.75, "r²SCAN+rVV10": 0.48, "rev-vdW-DF2": 0.26}, "charge_with_the_Fermi_level_at_mid_gap": {"HSE06": "+2", "screened hybrid": "+2", "r²SCAN+rVV10": "+2 or +1", "rev-vdW-DF2": "+2 or +1"}, "charges_stable_within_the_gap": {"HSE06": [2, 1, 0], "screened hybrid": [2, 1, 0]}, "charge_transition_levels": [{"transition": "(+2/+1)", "from_the_vacuum_eV": {"HSE06": -5.91, "screened hybrid": -5.95, "r²SCAN+rVV10": -5.94, "rev-vdW-DF2": -6.02, "r²SCAN+rVV10 with spin–orbit coupling": -5.94}, "above_the_valence_band_eV": {"HSE06": 1.2, "screened hybrid": 1.56, "r²SCAN+rVV10": 0.86, "rev-vdW-DF2": 0.57, "r²SCAN+rVV10 with spin–orbit coupling": 0.82}, "below_the_conduction_band_eV": {"HSE06": 0.85, "screened hybrid": 1.3, "r²SCAN+rVV10": 0.67, "rev-vdW-DF2": 0.56, "r²SCAN+rVV10 with spin–orbit coupling": 0.67}}, {"transition": "(+1/0)", "from_the_vacuum_eV": {"HSE06": -5.54, "screened hybrid": -5.57, "r²SCAN+rVV10": -5.59, "rev-vdW-DF2": -5.68, "r²SCAN+rVV10 with spin–orbit coupling": -5.58}, "above_the_valence_band_eV": {"HSE06": 1.57, "screened hybrid": 1.94, "r²SCAN+rVV10": 1.21, "rev-vdW-DF2": 0.91, "r²SCAN+rVV10 with spin–orbit coupling": 1.17}, "below_the_conduction_band_eV": {"HSE06": 0.48, "screened hybrid": 0.92, "r²SCAN+rVV10": 0.32, "rev-vdW-DF2": 0.23, "r²SCAN+rVV10 with spin–orbit coupling": 0.32}}], "agreement_of_the_methods": "HSE06, r²SCAN+rVV10 and rev-vdW-DF2 agree on the sign of the formation energy from the elements, and span 0.48 eV, or 9% of the largest. HSE06, screened hybrid, r²SCAN+rVV10 and rev-vdW-DF2 agree on its charge at mid-gap, though a level lies close to there. From the vacuum, the 4 functionals' (+2/+1) levels span 0.11 eV, or 5% of HSE06's gap. From the vacuum, the 4 functionals' (+1/0) levels span 0.14 eV, or 7% of HSE06's gap.", "states": [{"charge": 2, "method": "HSE06", "net_spin_μB": 1, "structure": "One Nb lies 0.34 Å along the normal and 0.42 Å sideways from a site of Zr, with 5 S at 2.24, 2.45 (×2) and 2.49 (×2) Å and 4 Zr at 3.49 (×2) and 3.62 (×2) Å. A site of S is empty, and around it Zr–Zr is 4.19 Å, against 3.68 Å in the perfect sheet. The two sites are 2.56 Å apart. The sheet bends by 0.3 Å across the cell.", "largest_moments_μB": ["Nb 0.66"], "Bader_charges_e": ["Nb +1.84"], "one_electron_levels_in_the_gap_eV": {"HSE06": ["0.97: up, filled, 48% on Nb, 38% on S, 14% on Zr"], "r²SCAN+rVV10 with spin–orbit coupling": ["1.04: filled"]}, "charge_correction_eV": 1.77, "nearest_atoms": ["Nb 0.00 -1.27 -0.47", "S 0.00 -3.17 -1.67", "S -1.67 -1.85 1.23", "S 1.67 -1.85 1.24", "S 1.69 0.21 -1.54", "S -1.69 0.21 -1.54", "Zr 2.09 2.48 -0.50", "Zr -2.10 2.49 -0.52", "Zr -1.92 -4.14 0.06", "Zr 1.92 -4.14 0.06", "S -3.54 1.34 1.19", "S 3.54 1.34 1.20", "S -1.82 4.33 1.16", "S 1.82 4.33 1.17", "Zr -3.59 -0.85 -0.17", "Zr 3.59 -0.85 -0.16", "S 0.00 3.36 -1.65"], "next_states_found": [{"higher_by_eV": {"HSE06": 0.1}, "net_spin_μB": 1, "structure": "One Nb lies 0.21 Å along the normal and 0.41 Å sideways from a site of Zr, with 5 S at 2.31, 2.38, 2.45 (×2) and 2.51 Å and 4 Zr at 3.33, 3.49 and 3.71 (×2) Å. A site of S is empty, and around it Zr–Zr is 4.20 Å, against 3.68 Å in the perfect sheet. The two sites are 2.57 Å apart. The sheet bends by 0.2 Å across the cell."}]}, {"charge": 1, "method": "HSE06", "net_spin_μB": 2, "structure": "One Nb lies 0.26 Å along the normal and 0.43 Å sideways from a site of Zr, with 5 S at 2.32, 2.46, 2.48, 2.50 and 2.55 Å and 4 Zr at 3.27, 3.48, 3.53 and 3.65 Å. A site of S is empty, and around it Zr–Zr is 4.19 Å, against 3.68 Å in the perfect sheet. The two sites are 2.56 Å apart. The sheet bends by 0.2 Å across the cell.", "largest_moments_μB": ["Nb 1.06", "Zr 0.24", "Zr 0.10", "S 0.10", "S 0.07", "Zr 0.05"], "Bader_charges_e": ["Nb +1.71"], "one_electron_levels_in_the_gap_eV": {"HSE06": ["1.08: up, filled, 40% on Nb, 37% on S, 23% on Zr", "1.12: up, filled, 40% on Nb, 38% on S, 22% on Zr"], "r²SCAN+rVV10 with spin–orbit coupling": ["1.06: filled", "1.09: filled", "1.45: empty"]}, "charge_correction_eV": 0.46, "nearest_atoms": ["Nb -0.03 -1.27 -0.38", "S 0.06 -3.20 -1.68", "S 1.70 -1.87 1.25", "S -1.72 -1.90 1.34", "S -1.68 0.21 -1.49", "S 1.71 0.19 -1.53", "Zr -2.07 2.49 -0.45", "Zr 2.12 2.47 -0.52", "Zr -1.78 -4.02 -0.06", "Zr 1.91 -4.14 0.01", "Zr -3.52 -0.87 -0.08", "S 3.58 1.34 1.19", "S -3.52 1.36 1.25", "Zr 3.59 -0.86 -0.17", "S 1.86 4.32 1.16", "S -1.79 4.34 1.20", "S 0.01 3.36 -1.62"], "next_states_found": [{"higher_by_eV": {"HSE06": 0.16}, "net_spin_μB": 0, "structure": "One Nb lies 0.13 Å along the normal and 0.45 Å sideways from a site of Zr, with 5 S at 2.36, 2.43 (×2) and 2.51 (×2) Å and 4 Zr at 3.28 (×2) and 3.68 (×2) Å. A site of S is empty, and around it Zr–Zr is 4.19 Å, against 3.68 Å in the perfect sheet. The two sites are 2.57 Å apart. The sheet bends by 0.2 Å across the cell. Its moments are opposed (a broken-symmetry state), so this isn't a true gap between multiplets."}, {"higher_by_eV": {"HSE06": 0.29}, "net_spin_μB": 0, "structure": "One Nb lies 0.10 Å along the normal and 0.49 Å sideways from a site of Zr, with 5 S at 2.35, 2.38, 2.42, 2.46 and 2.61 Å and 4 Zr at 3.09, 3.44, 3.62 and 3.74 Å. A site of S is empty, and around it Zr–Zr is 4.19 Å, against 3.68 Å in the perfect sheet. The two sites are 2.56 Å apart. The sheet bends by 0.2 Å across the cell."}]}, {"charge": 0, "method": "HSE06", "net_spin_μB": 3, "structure": "One Nb lies 0.18 Å along the normal and 0.46 Å sideways from a site of Zr, with 5 S at 2.38, 2.49 (×2) and 2.54 (×2) Å and 4 Zr at 3.25 (×2) and 3.56 (×2) Å. A site of S is empty, and around it Zr–Zr is 4.19 Å, against 3.68 Å in the perfect sheet. The two sites are 2.56 Å apart. The sheet bends by 0.2 Å across the cell.", "largest_moments_μB": ["Nb 1.40", "Zr 0.28", "Zr 0.28", "S 0.14", "Zr 0.10", "Zr 0.10", "S 0.10"], "Bader_charges_e": ["Nb +1.59"], "one_electron_levels_in_the_gap_eV": {"HSE06": ["1.18 (×2): up, filled, 36% on S, 34% on Nb, 29% on Zr", "1.32: up, filled, 40% on Nb, 36% on S, 24% on Zr"], "r²SCAN+rVV10 with spin–orbit coupling": ["1.07: filled", "1.12: filled", "1.21: filled"]}, "nearest_atoms": ["Nb 0.00 -1.29 -0.28", "S 0.00 -3.20 -1.69", "S 1.68 0.20 -1.46", "S -1.68 0.20 -1.46", "S 1.75 -1.91 1.38", "S -1.75 -1.90 1.39", "Zr 2.09 2.47 -0.47", "Zr -2.10 2.47 -0.47", "Zr 1.79 -4.00 -0.06", "Zr -1.79 -4.00 -0.06", "Zr -3.52 -0.86 -0.06", "Zr 3.53 -0.86 -0.06", "S -3.55 1.38 1.25", "S 3.56 1.38 1.25", "S 1.82 4.35 1.19", "S -1.83 4.34 1.19", "S 0.00 3.37 -1.61"], "next_states_found": [{"higher_by_eV": {"HSE06": 0.19}, "net_spin_μB": 1, "structure": "One Nb lies 0.19 Å along the normal and 0.49 Å sideways from a site of Zr, with 5 S at 2.34, 2.46, 2.48, 2.50 and 2.55 Å and 4 Zr at 3.21, 3.29, 3.52 and 3.62 Å. A site of S is empty, and around it Zr–Zr is 4.19 Å, against 3.68 Å in the perfect sheet. The two sites are 2.56 Å apart. The sheet bends by 0.2 Å across the cell."}]}], "run_times": ["r²SCAN+rVV10 single point in our DFT code (36 atoms): 11 s on 4 vCPUs (AMD EPYC).", "r²SCAN+rVV10 rough relaxations of the search, up to eight in turn, in our DFT code, 14 runs (35 atoms): 36 to 1,050 s each on 4 vCPUs (AMD EPYC 9755).", "relaxations with a learned potential, and not DFT (35 atoms): 7 s on one shared H100.", "r²SCAN+rVV10 single point in our DFT code, 5 runs (107 to 108 atoms): 29 to 131 s each on 16 vCPUs (AMD EPYC, AMD EPYC 9755, Intel Xeon 6975P-C).", "r²SCAN+rVV10 relaxation in our DFT code, 10 runs (107 atoms): 128 to 382 s each on 16 vCPUs (AMD EPYC 9755, Intel Xeon Platinum 8488C).", "HSE06 single point in our DFT code (108 atoms): 15 s on one H200.", "HSE06 relaxation in our DFT code, 12 runs (107 atoms): 16 to 51 s each on one H100.", "HSE06 search for a lower electronic state in our DFT code, 3 runs (107 atoms): 36 to 38 s each on one H100.", "r²SCAN+rVV10 search for a lower electronic state in our DFT code, 4 runs (107 atoms): 319 to 1,347 s each on 16 vCPUs (AMD EPYC 9755).", "screened hybrid single point in our DFT code (108 atoms): 24 s on one H100.", "screened hybrid single point with a search for a lower electronic state in our DFT code, 3 runs (107 atoms): 87 to 98 s each on one H100.", "rev-vdW-DF2 single point in our DFT code (108 atoms): 21 s on 16 vCPUs (AMD EPYC).", "rev-vdW-DF2 relaxation with a search for a lower electronic state in our DFT code, 3 runs (107 atoms): 260 to 362 s each on 16 vCPUs (AMD EPYC 9755).", "r²SCAN+rVV10 spin–orbit single point in our DFT code (108 atoms): 16 s on one H200.", "r²SCAN+rVV10 spin–orbit single point with a search for a lower electronic state in our DFT code, 3 runs (107 atoms): 28 to 29 s each on one H100."]}